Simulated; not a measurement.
{"formula": "Ca8Al2Ge", "space_group": "Immm", "property": "orbital make-up of the electronic states", "method": {"name": "r²SCAN, with Löwdin's projections of the states", "program": "our DFT code", "known_error": "In our tests on 61 crystals, our DFT code and VASP agreed within 0.05 eV on a centre and 1 point on a share nine times in ten, but another choice of orbitals often changes a share by 10 to 60% of itself, and typically moves a centre by 0.1 eV, or by 0.3 for an early metal's d and 0.7 for a metal's p."}, "notes": ["Our DFT code projects the states on free atoms' orbitals, made orthogonal by Löwdin's method, and our own script averages over energy, so counts and shares are approximate.", "A shell's centre is the mean energy of the middle 80% of its filled states, over all its element's atoms, and its marks are the means around their 10% and 90% points. Its count includes its share of the bonds, so a formally empty shell has one too.", "Energies are from the Fermi level, and states are counted down to −17 eV. A shell may have gaps between its marks, so its centre is a mean and needn't be a level. Weight in a distant band can pull a mark far out, and the centre too.", "Densities of states are of both spins, and are converged to about 5%, except beside narrow peaks and in dips. Those at the Fermi level are averaged over about 0.1 eV, so beside a steep edge they take in its tail.", "The rest of the states lies in shells that aren't named, such as most elements' outer s, or in no orbital, as between the atoms. Most metals' empty p shells aren't projected on, so their neighbours' counts and shares take in part of that weight.", "The empty d shell of Ca is projected on for the shares, and not for the counts.", "The d shell of Ca is wide enough to take in part of the neighbours' states, so its weight at the Fermi level can be too high."], "caution": "The crystal's structure or ground state is in some doubt; see the notes after the results.", "structure": {"cell": {"a": 5.429, "b": 7.375, "c": 16.953}, "sites": [["Ca", "4g", 0, 0.2528, 0], ["Ca", "4i", 0, 0, 0.1971], ["Ca", "8l", 0, 0.2364, 0.3654], ["Al", "4j", 0.5, 0, 0.3185], ["Ge", "2b", 0, 0.5, 0.5]], "relaxed_in": "r²SCAN", "starting_structure": "a calculated one from the Alexandria database"}, "values": {"filled_shells": {"Al 3p": {"electrons_per_atom": 3.9, "centre_eV": -1.18, "lower_mark_eV": -2.5, "upper_mark_eV": -0.5}, "Ge 4s": {"electrons_per_atom": 1.7, "centre_eV": -8.27, "lower_mark_eV": -8.4, "upper_mark_eV": -6.4}, "Ge 4p": {"electrons_per_atom": 4.3, "centre_eV": -1.99, "lower_mark_eV": -2.9, "upper_mark_eV": -1.0}}, "states_at_the_fermi_level_per_eV_per_atom": 0.33, "mean_states_per_eV_per_atom_in_ranges_from_the_fermi_level": {"−1.5 to 0 eV": 0.65, "−0.3 to 0 eV": 0.35, "0 to 0.3 eV": 0.41, "0 to 1.5 eV": 0.87}, "shares_at_the_fermi_level_percent": {"Ca 3d": 67, "Al 3p": 6, "Ge 4p": 2, "the rest": 24}, "states_at_the_fermi_level_per_eV_per_atom_of_its_element": {"Ca 3d": 0.31, "Al 3p": 0.11, "Ge 4s": 0.008, "Ge 4p": 0.086}}, "ground_state": {"method": "r²SCAN", "program": "our DFT code", "energy_above_hull_meV_per_atom": 85, "magnetic_order": "ferromagnetic", "kind_of_order_is_decided_in_this_method": false}, "notes_on_the_results": {"notes": ["Within 1.5 eV of the Fermi level the density of states, per eV and atom and averaged over about 0.1 eV, is highest (1.21) at +1.10 eV. Within 1.5 eV of the Fermi level it is lowest (0.33) at the Fermi level.", "The remaining notes are on the crystal's structure and ground state.", "The magnetic order is undecided, since a rougher run with opposed spins, which are slight within the atomic spheres, ended near or below parallel spins and wasn't followed up. DFT often gives a metal weak moments that the real one lacks, so this one's may not be real."]}, "run_times": {"this_property": ["Our DFT code, r²SCAN single point with density of states, 2 runs (11 atoms, 7×7×7 k-mesh, 13×13×13 k-mesh for the density of states, spin-polarised): 2.3 to 3.0 min each on 16 vCPUs (Intel Xeon).", "Of these, the runs added for the analysis of the shells (methods run: r²SCAN) used 48 vCPU-minutes.", "Of these, the runs added for the analysis of the Fermi level (methods run: r²SCAN) used 37 vCPU-minutes.", "A calculation may also rest on runs that weren't added for it."]}}